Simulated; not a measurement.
{"formula": "Mn2Sb", "space_group": "P4/nmm", "property": "relaxed structure and ground state", "method": {"name": "PBEsol", "program": "VASP 6.6.1", "in_general": "The crystal is relaxed with density functional theory in VASP, a plane-wave PAW code, using PBEsol, a GGA functional, with spin. DFT starts from a learned potential's guess (PET-MAD or PET-OMat) where that lies near the starting structure, and from the starting structure too where the guess goes far. A few collinear magnetic orders are tried wherever a moment survives, and the relaxation keeps the starting symmetry unless such an order lowers it. All this is at 0 K, for perfectly ordered crystals, without zero-point energy, spin–orbit coupling, a Hubbard U or long-range dispersion forces. VASP gives the energies, forces and stresses, and our own optimiser moves the atoms and the cell, with the stress corrected for the finite cutoff."}, "structure": {"origin_choice": 2, "cell": {"a": 3.861, "c": 6.199}, "sites": [["Mn", "2a", 0.75, 0.25, 0], ["Mn", "2c", 0.25, 0.25, 0.2642], ["Sb", "2c", 0.25, 0.25, 0.7011]], "relaxed_in": "PBEsol", "starting_structure": "a measured one from the Crystallography Open Database", "before_relaxation": {"space_group": "P4/nmm", "origin_choice": 2, "cell": {"a": 4.078, "c": 6.557}, "sites": [["Mn", "2a", 0.75, 0.25, 0], ["Mn", "2c", 0.25, 0.25, 0.2897], ["Sb", "2c", 0.25, 0.25, 0.7207]]}}, "values": {"volume_Å3_per_atom": 15.4, "density_g_per_cm3": 8.32, "formation_energy_eV_per_atom": 0.108, "band_gap_eV": 0.0, "magnetic_order": "ferrimagnetic", "net_spin_moment_μB_per_formula_unit": 1.6, "largest_atomic_spin_moment_μB": 2.97}, "measured": ["Measured at an unlisted temperature: a = 4.078 Å and c = 6.557 Å (Zeitschrift für Kristallographie 171, 23, 1985; COD 9008320). The relaxed volume is 15.2% smaller. In the measured cell, the relaxed fractional coordinates put every atom within 0.17 Å of its measured place. One Mn atom's 4 nearest Mn in the measured crystal lie at a mean of 2.79 Å, and in the relaxed one the same atoms lie at a mean of 2.53 Å. Either the calculation or the measurement may be at fault, since published coordinates are often much less sure than the cell."], "notes_on_the_results": {"notes": ["Relaxed Mn₂Sb: space group P4/nmm, 6 atoms in the primitive cell, 15.40 Å³ per atom, 8.32 g/cm³", "Neighbours: Mn1 has 8 Mn (4 at 2.53 and 4 at 2.73 Å) and 4 Sb at 2.68 Å [cuboctahedron]. Mn2 has 4 Mn at 2.53 Å and 5 Sb (1 at 2.71 and 4 at 2.74 Å). Sb has 9 Mn (4 at 2.68, 1 at 2.71 and 4 at 2.74 Å). The shortest Sb–Sb distance is 3.70 Å.", "Formation energy: 0.108 eV per atom, from α-Mn (space group I-43m, taken as ferrimagnetic, unlike the real metal) and rhombohedral Sb (space group R-3m).", "Magnetism: ferrimagnetic, with a net moment of 1.60 μB per formula unit (μ₀M = 0.403 T). Spins are opposed in all of the Mn1–Mn2 pairs at 2.53 Å and in none of the Mn1–Mn1 pairs at 2.73 Å. The moments within atomic spheres, whose radii are about 0.4 of each atom's shortest bond and so grow with it, are Mn1 −1.50, Mn2 2.97 μB.", "This is the lowest state found from 24 collinear starts (two more did not converge). On one structure close to the final one, rougher runs with fewer k-points give the states these energies in meV per Mn, by the share of pairs that are opposed: this order (all of Mn1–Mn2 at 2.53 Å, none of Mn2–Mn2 at 3.86 Å and none at 4.00 Å), 0; all of Mn1–Mn2 at 2.53 Å, none of Mn2–Mn2 at 3.86 Å and all at 4.00 Å, +31; none of Mn2–Mn2 at 3.86 Å and all at 4.00 Å (2.7 μB on only half of the Mn), +72. With each relaxed and with the full k-points, this state lies 131 meV per Mn below parallel spins. The list leaves out further states, from +84 up.", "Band gap (PBEsol): none, so it is a metal. The density of states at the Fermi level, averaged over about 0.1 eV, is 0.84 per eV per atom. Its spin polarisation is 18%, in favour of the majority spin."]}, "run_times": {"this_calculation": ["VASP, PBEsol single point, 29 runs: from 20 s (6 atoms, 256 k-points, light settings) to 66 min (12 atoms, 240 k-points, spin-polarised) on 16 vCPUs, summing to 2.8 h.", "The learned potential PET-OMat, finite-difference Hessian to precondition DFT's relaxation, 4 runs: from 9 s to 11 s (both of those: 6 atoms) on 4 vCPUs (AMD EPYC), summing to 40 s.", "VASP, PBEsol relaxation, 3 runs (6 atoms, spin-polarised): from 3.2 min (216 k-points, 5 steps) to 6.2 min (216 k-points, 7 steps) on 16 vCPUs (AMD EPYC), summing to 14 min.", "VASP, PBEsol single point, with its SCF unconverged, 5 runs (12 atoms, spin-polarised): from 36 min (128 k-points, light settings) to 1.9 h (240 k-points) on 16 vCPUs (AMD EPYC), summing to 5.8 h.", "VASP, check of an input that wasn't run, unfinished, 4 runs: 1 to 3 s each on 16 vCPUs (AMD EPYC), summing to 8 s.", "VASP, PBEsol relaxation, with its SCF unconverged, 2 runs (12 atoms, 108 k-points, spin-polarised): 52 to 53 min each on 16 vCPUs (AMD EPYC).", "VASP, PBEsol single point with band energies (6 atoms, 500 k-points, bands at 144 k-points, spin-polarised): 4.0 min on 16 vCPUs (AMD EPYC).", "Together these used 170 vCPU-hours."]}}